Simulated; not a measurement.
{"formula": "BiSbO4", "space_group": "C2/c", "property": "relaxed structure and ground state", "method": {"name": "HSEsol", "program": "dft", "in_general": "The crystal is relaxed with density functional theory in a plane-wave PAW code, using HSEsol, a hybrid of PBEsol with a quarter of exact exchange at short range, with spin. DFT starts from a learned potential's guess (PET-MAD or PET-OMat) where that lies near the starting structure, and from the starting structure too where the guess goes far. A few collinear magnetic orders are tried wherever a moment survives, and the relaxation keeps the starting symmetry unless such an order lowers it. All this is at 0 K, for perfectly ordered crystals, without zero-point energy, spin–orbit coupling, a Hubbard U or long-range dispersion forces. Here r²SCAN relaxes each crystal first and searches its magnetic orders. HSEsol then relaxes it again on a coarser k-mesh, and its energy is corrected to the usual mesh by the change that r²SCAN shows between the two. In HSE06, where we tested it, that leaves an error of about 2 meV per atom in an insulator, and up to 20 in a metal. Where both functionals give a crystal no moments and a gap of over 0.15 eV, and r²SCAN shows that the coarser mesh displaces its structure, that is corrected in the same way.", "caveats": ["Spin–orbit coupling, which is left out, may narrow this gap. In our tests on 266 insulators with bismuth, pooled over methods from PBE and r²SCAN to hybrids and G₀W₀, it took 0.45 eV off the gap in the median, and up to 1.7.", "HSEsol keeps HSE06's screening length, which HSE06's authors chose partly by its agreement with 13 solids' measured band gaps, and this crystal may have been among them."]}, "values": {"volume_Å3_per_atom": 12.75, "density_g_per_cm3": 8.57, "formation_energy_eV_per_atom": -1.428, "band_gap_eV": 4.42, "least_direct_gap_eV": 4.64, "magnetic_order": "none"}, "structure": {"cell": {"a": 11.939, "b": 4.87, "c": 5.449, "beta": 105.01}, "sites": [["Bi", "4e", 0, 0.2383, 0.25], ["Sb", "4c", 0.25, 0.25, 0], ["O", "8f", 0.0964, 0.0907, 0.9623], ["O", "8f", 0.1879, 0.4603, 0.683]], "relaxed_in": "HSEsol", "starting_structure": "a measured one from the Crystallography Open Database", "before_relaxation": {"space_group": "C2/c", "cell": {"a": 12.029, "b": 4.878, "c": 5.452, "beta": 105.29}, "sites": [["Bi", "4e", 0, 0.2375, 0.25], ["Sb", "4c", 0.25, 0.25, 0], ["O", "8f", 0.095, 0.091, 0.966], ["O", "8f", 0.188, 0.458, 0.678]]}}, "measured": ["Measured at 293 K: a = 12.029 Å, b = 4.878 Å, c = 5.452 Å and β = 105.29° (Acta Chemica Scandinavica, 1995; COD 1558107). The relaxed volume is 0.8% smaller. In the measured cell, the relaxed fractional coordinates put every atom within 0.03 Å of its measured place."], "notes_on_the_results": {"notes": ["Relaxed BiSbO₄: space group C2/c, 12 atoms in the primitive cell, 12.75 Å³ per atom, 8.57 g/cm³", "Neighbours: Bi has 8 O (4 at 2.13 to 2.29 and 4 at 2.78 to 3.00 Å) [2 more O at 3.56 Å]. Sb has 6 O (2 at 1.95 and 4 at 1.98 Å) [SbO₆ octahedron, angles 83 to 97°]. O1 has 1 Sb at 1.95 Å and 2 Bi at 2.13 and 2.29 Å. O2 has 2 Sb at 1.98 Å (135° apart) and 2 Bi at 2.78 and 3.00 Å. The shortest Bi–Bi distance is 3.58 Å, Bi–Sb 3.59 Å and Sb–Sb 3.65 Å.", "Formation energy: −1.428 eV per atom, from rhombohedral Bi (space group R-3m), rhombohedral Sb (space group R-3m) and O₂ molecules.", "Magnetism: no moments.", "r²SCAN had relaxed the crystal to 13.14 Å³ per atom.", "Band gap (HSEsol): 4.42 eV, indirect, from a point near k = (0.34, 0.41, 0.14) to the zone-boundary point k = (1, 0, 0). The least direct gap is 4.64 eV, at the zone-boundary point k = (1, 0, 0). Spin–orbit coupling, which is left out, may narrow this gap. In our tests on 266 insulators with bismuth, pooled over methods from PBE and r²SCAN to hybrids and G₀W₀, it took 0.45 eV off the gap in the median, and up to 1.7. On this structure r²SCAN's gap is 3.65 eV, from Γ to the zone-boundary point k = (1, 0, 0), and its least direct gap is 3.70 eV. Here k is in the reciprocal axes of the conventional cell."]}, "run_times": {"this_calculation": ["r²SCAN single point, 4 runs (12 atoms): from 8 s (30 k-points) to 23 s (240 k-points) on 4 vCPUs (Intel Xeon), summing to 72 s.", "r²SCAN relaxation (12 atoms, 60 k-points, 6 steps): 23 s on 4 vCPUs (Intel Xeon).", "HSEsol relaxation (12 atoms, 30 k-points, 8 steps): 5.0 min on 16 vCPUs (AMD EPYC).", "r²SCAN single point with band energies (12 atoms, 60 k-points, bands at 134 k-points): 8 s on 16 vCPUs (Intel Xeon).", "r²SCAN single point with band energies (12 atoms, 60 k-points, bands at 22 k-points): 8 s on 4 vCPUs (Intel Xeon).", "HSEsol single point with band energies (12 atoms, 48 k-points, bands at 2 k-points): 94 s on 16 vCPUs (Intel Xeon).", "Together these used 1.9 vCPU-hours."]}}